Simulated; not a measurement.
{"formula": "SrCaPb", "space_group": "Pnma", "property": "lattice thermal conductivity", "of": {"temperature_K": 600}, "method": {"name": "the phonons' Boltzmann equation with three-phonon, four-phonon and isotope scattering, and wave-like tunnelling between branches, on forces from r²SCAN", "program": "The DFT code, phono3py 4.13 and FourPhonon 1.3, with our own scripts for the force constants", "known_error": "In our test of r²SCAN near 300 K on 44 crystals that are bonded in three dimensions, it lay typically 13% above single crystals' measured values and 50% above polycrystals', and one in ten was off by a factor of 2."}, "notes": ["The conductivity is a mean over directions, for the perfect lattice as it is at 0 K, whether or not that survives to this temperature.", "The force constants were fitted to the forces in 118 randomly displaced supercells, with Born charges found by perturbation theory with r²SCAN.", "The strongest bonds set the cubic forces' share, which says little of a loosely held atom.", "The carriers' medians are weighted by the heat that each mode carries, and that of the free path needn't be the product of the other two. These medians follow whichever modes still carry the heat, so more scattering can raise them.", "Branches are counted from the lowest at each wavevector.", "The phonons' mesh has 637 wavevectors, and a listed mode's share of the heat is that of all its equivalent wavevectors together. The modes nearest Γ also stand for the longer waves that the mesh misses, so their shares, and those of the lowest frequencies, depend on the mesh. The four-phonon rates are sampled at random, so the lifetime and share of a mode that is scattered mostly that way can be far off.", "Tunnelling between branches is in the conductivity, and is left out of the shares of the heat and of the medians.", "Wavevectors q are in the reciprocal axes of the conventional cell.", "The vibrations are calculated without spin–orbit coupling, which can shift them with such heavy atoms.", "The remaining notes are on the crystal's structure and ground state.", "Without spin–orbit coupling, the gap in r²SCAN of a compound of Pb, Bi or Po can be far wider than the real one, as it is in PbTe and Bi₂Te₃.", "With spin–orbit coupling a gap in r²SCAN is usually too narrow, so it needn't be nearer the real one than the gap without."], "structure": {"cell": {"a": 8.515, "b": 5.21, "c": 9.663}, "sites": [["Sr", "4c", 0.0209, 0.25, 0.1819], ["Ca", "4c", 0.1487, 0.25, 0.5715], ["Pb", "4c", 0.2648, 0.25, 0.8919]], "relaxed_in": "r²SCAN", "starting_structure": "a measured one from the Crystallography Open Database"}, "values": {"conductivity_W_per_m_K": 0.69, "conductivity_by_axis_W_per_m_K": {"a": 0.66, "b": 0.75, "c": 0.66}, "isotopically_pure_conductivity_W_per_m_K": 0.69, "conductivity_in_100_nm_grains_W_per_m_K": 0.58, "conductivity_by_axis_within_one_100_nm_grain_W_per_m_K": {"a": 0.54, "b": 0.66, "c": 0.55}, "frequency_below_which_heat_is_carried_in_100_nm_grains_cm-1": {"50%": 37, "90%": 67}, "percent_of_heat_by_the_lowest_three_branches_in_100_nm_grains": 66, "lattice_thermal_diffusivity_mm2_per_s": 0.6, "isochoric_heat_capacity_MJ_per_m3_K": 1.15, "heat_carriers": {"median_free_path_nm": 11, "median_speed_km_per_s": 1.7, "median_lifetime_ps": 6.5, "percent_of_heat_capacity_that_carries_half_the_heat": 1.3}, "frequency_below_which_heat_is_carried_cm-1": {"50%": 33, "90%": 64}, "percent_of_heat_by_frequency_cm-1": {"0 to 20": 24, "20 to 30": 20, "30 to 40": 19, "40 to 50": 13, "50 to 60": 11, "60 to 70": 5, "70 to 80": 2, "over 80": 5}, "percent_of_heat_by_branch": {"1": 24, "2": 20, "3": 28, "4": 4, "5": 5, "6": 3, "7 to 36": 16}, "modes_that_carry_the_most_heat": [{"branch": 3, "at": "q = (0, 0, 1/7)", "equivalent_wavevectors": 2, "frequency_cm-1": 15, "speed_km_per_s": 3.0, "lifetime_ps": 42, "percent_of_heat": 3.4}, {"branch": 3, "at": "q = (1/7, 0, 0)", "equivalent_wavevectors": 2, "frequency_cm-1": 17, "speed_km_per_s": 2.9, "lifetime_ps": 33, "percent_of_heat": 2.9}, {"branch": 3, "at": "q = (1/7, 0, 1/7)", "equivalent_wavevectors": 4, "frequency_cm-1": 23, "speed_km_per_s": 2.9, "lifetime_ps": 18, "percent_of_heat": 2.4}, {"branch": 3, "at": "q = (0, 1/13, 0)", "equivalent_wavevectors": 2, "frequency_cm-1": 16, "speed_km_per_s": 3.2, "lifetime_ps": 24, "percent_of_heat": 2.1}, {"branch": 3, "at": "q = (1/7, 1/13, 1/7)", "equivalent_wavevectors": 8, "frequency_cm-1": 29, "speed_km_per_s": 3.0, "lifetime_ps": 7.6, "percent_of_heat": 1.9}, {"branch": 1, "at": "q = (1/7, 1/13, 0)", "equivalent_wavevectors": 4, "frequency_cm-1": 14, "speed_km_per_s": 1.7, "lifetime_ps": 35, "percent_of_heat": 1.7}, {"branch": 3, "at": "q = (1/7, 1/13, 0)", "equivalent_wavevectors": 4, "frequency_cm-1": 25, "speed_km_per_s": 3.2, "lifetime_ps": 10, "percent_of_heat": 1.6}, {"branch": 3, "at": "q = (0, 1/13, 1/7)", "equivalent_wavevectors": 4, "frequency_cm-1": 24, "speed_km_per_s": 3.2, "lifetime_ps": 9.6, "percent_of_heat": 1.5}], "heat_capacity_weighted_anharmonic_linewidth_percent_of_frequency": 3.6, "cubic_forces_at_classical_thermal_displacements_percent_of_harmonic": 27, "four_phonon_percent_of_heat_carrying_phonons_scattering": 17, "tunnelling_percent_of_conductivity": 12}, "ground_state": {"method": "r²SCAN", "program": "dft", "energy_above_hull_meV_per_atom": 0, "magnetic_order": "none"}, "notes_on_the_results": {"notes": ["The conductivity would be 22% higher without four-phonon scattering, and 1% higher in the relaxation-time approximation.", "Our own correction for the longest sound waves, which phono3py's mesh samples poorly, gives 10% of the conductivity.", "The grains' walls are taken to scatter every phonon. The conductivity in grains includes 0.08 W/(m K) of tunnelling, which was calculated again with the walls' scattering added to the modes' widths. The values by axis within one grain include tunnelling.", "Tunnelling isn't calculated again for the mean values without four-phonon scattering and with one isotope of each element, but is held at 0.08 W/(m K).", "By the fitted force constants, the lowest optical mode at Γ is 49 cm⁻¹, moving the atoms mostly along b, with 89% of its kinetic energy on Pb; and the lowest mode of the waves that double the cell, at q = (0, 0, 1/2), is 31 cm⁻¹, moving the atoms mostly along a, with 69% of its kinetic energy on Pb and 21% on Sr. Under 40 cm⁻¹ the fit can be off by tens of cm⁻¹, and can hide a weak instability. A mode can be low because its atoms are heavy, so these shares needn't show which atom is held most loosely.", "A separate calculation of its harmonic spectrum, by frozen waves, found no imaginary mode at its own wavevectors."]}, "run_times": {"this_property": ["Drawing of randomly displaced supercells: 2 s on 4 vCPUs (AMD EPYC).", "r²SCAN single point, 120 runs: from 10 s (48 atoms, 4 k-points) to 42 s (60 atoms, 2×2×2 k-mesh) on 16 vCPUs (AMD EPYC), summing to 35 min.", "r²SCAN single point, 2 runs (36 atoms, 4 k-points): 22 s each on 4 vCPUs (AMD EPYC).", "r²SCAN DFPT permittivity and Born charges with their ground state (12 atoms, 90 k-points, further k-points of its own for the field's response): 88 s on 16 vCPUs (AMD EPYC).", "phono3py and FourPhonon, phonon Boltzmann transport with three-phonon scattering and randomly sampled four-phonon processes, after a fit of force constants to given forces (12 atoms, 637 three-phonon q-points): 3.2 min on 16 vCPUs (AMD EPYC).", "Together these used 11 vCPU-hours."]}}